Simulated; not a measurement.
{"formula": "SrNb6Sn6", "space_group": "P6/mmm", "property": "relaxed structure and formation energy", "method": {"name": "r²SCAN", "program": "dft", "known_error": "On alloys and other crystals with few anions or none in our tests, it missed measured formation enthalpies by 0.05 eV per atom and volumes by 1.5% on average. Its competing phases and elements may have used any of our builds. Put on one zero, their energies agreed within 0.13 meV per atom in nine of ten, but about one magnetic run in fifty ended in another state."}, "notes": ["A learned potential took the relaxation's first steps, and DFT finished it. No distortion of lower symmetry was looked for, except any that an order of spins or orbitals brings, so the crystal may be unstable against one.", "The values with spin–orbit coupling rest on a further run, with no atom moved. All the others leave it out.", "The hull is built from a list of measured and predicted phases of these elements, in the same method. Most of those were relaxed by a learned potential and then loosely by DFT, which in a few left the potential's cell as it was.", "In our tests the cohesive energies of 22 transition metals missed by 0.4 eV per atom on average, and a compound carries its elements' errors in proportion.", "The states at the Fermi level are averaged over about 0.1 eV.", "A label such as Sn1 counts that element's sites, in the structure's order.", "Our list of phases has no other structure of this formula, so none was compared.", "r²SCAN puts grey tin, the reference for Sn, about 0.1 eV per atom too far below white tin, the metal (against the real difference in Mehl et al., arXiv:2010.07168). So a metal's formation energy can be about 0.1 eV too high for each Sn atom, as our fit to measured intermetallics also finds, with a wide scatter. That changes its energy above the hull only where elemental Sn is a competing phase."], "structure": {"cell": {"a": 5.818, "c": 9.726}, "sites": [["Sr", "1a", 0, 0, 0], ["Nb", "6i", 0.5, 0, 0.2521], ["Sn", "2c", "1/3", "2/3", 0], ["Sn", "2d", "1/3", "2/3", 0.5], ["Sn", "2e", 0, 0, 0.3183]], "relaxed_in": "r²SCAN", "before_relaxation": {"source": "a guess, made by putting other elements into another crystal's structure, and relaxing or resizing it with learned potentials", "space_group": "P6/mmm", "cell": {"a": 5.828, "c": 9.7}, "sites": [["Sr", "1a", 0, 0, 0], ["Nb", "6i", 0.5, 0, 0.251], ["Sn", "2c", "1/3", "2/3", 0], ["Sn", "2d", "1/3", "2/3", 0.5], ["Sn", "2e", 0, 0, 0.3229]]}}, "values": {"formation_energy_eV_per_atom": -0.26, "energy_above_hull_meV_per_atom": 29, "cohesive_energy_eV_per_atom": 4.87, "band_gap_eV": 0.0, "states_at_fermi_level_per_eV_per_atom": 0.45, "unenhanced_sommerfeld_coefficient_mJ_per_K2_per_mol_of_atoms": 1.05, "density_g_per_cm3": 7.9, "volume_Å3_per_atom": 21.94, "magnetic_order": "none", "formation_energy_with_spin_orbit_eV_per_atom": -0.261, "band_gap_with_spin_orbit_eV": 0.0, "states_at_fermi_level_with_spin_orbit_per_eV_per_atom": 0.45, "dimensions_of_bonding": 3, "is_polar": false, "nearest_neighbours_Å": {"Nb–Nb": 2.91, "Nb–Sn": 2.94, "Sr–Sn": 3.1}, "neighbours": {"Sr": "8 Sn (2 at 3.10 and 6 at 3.36 Å)", "Nb": "4 Nb at 2.91 Å and 6 Sn (2 at 2.94, 2 at 2.97 and 2 at 2.98 Å)", "Sn1": "6 Nb at 2.97 Å, 3 Sn at 3.36 Å and 3 Sr at 3.36 Å", "Sn2": "6 Nb at 2.94 Å and 3 Sn at 3.36 Å", "Sn3": "6 Nb at 2.98 Å, 1 Sr at 3.10 Å and 1 Sn at 3.53 Å"}, "shortest_distances_of_other_pairs_Å": {"Sr–Nb": 3.8}, "lowest_mixture_of_other_formulas": [{"formula": "Nb6Sn5", "space_group": "Immm", "share_of_atoms": 0.564, "formation_energy_eV_per_atom": -0.183, "structure_is_from": "the Materials Project"}, {"formula": "SrSn2", "space_group": "P6_3mc", "share_of_atoms": 0.231, "formation_energy_eV_per_atom": -0.604, "structure_is_by_analogy": true}, {"formula": "Nb3Sn", "space_group": "Pm-3n", "share_of_atoms": 0.205, "formation_energy_eV_per_atom": -0.226, "structure_is_from": "the Materials Project"}], "energy_above_that_mixture_meV_per_atom": 29}, "notes_on_the_results": {"notes": ["The formation energy is relative to fcc Sr (ferromagnetic in r²SCAN, unlike the real metal; the moments lower that metal by about 8 meV per Sr atom), bcc Nb and grey Sn.", "The relaxed crystal is itself among the listed phases, one built by analogy with a form of TbNb₆Sn₆.", "No lower state came from starting with parallel spins."]}, "run_times": {"relaxation_and_ground_state": ["The learned potential PET-MAD, first guess at the structure, which DFT may not use (13 atoms): 12 s on 4 vCPUs (AMD EPYC).", "r²SCAN single point, 5 runs (13 atoms): from 13 s (144 k-points, light settings) to 21 s (405 k-points) on 4 vCPUs (AMD EPYC), summing to 85 s.", "r²SCAN relaxation (13 atoms, 196 k-points, 6 steps): 10 s on 16 vCPUs (AMD EPYC).", "r²SCAN single point with band energies (13 atoms, 196 k-points, bands at 88 k-points): 13 s on 16 vCPUs (AMD EPYC).", "r²SCAN single point with density of states (13 atoms, 75 k-points, 600-point k-mesh for the density of states): 20 s on 4 vCPUs (AMD EPYC).", "r²SCAN+SOC single point with density of states (13 atoms, 75 k-points, 600-point k-mesh for the density of states): 23 s on 16 vCPUs (AMD EPYC).", "Together these used 20 vCPU-minutes."]}}